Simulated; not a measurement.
{"formula": "Al2AsP", "space_group": "I-42d", "property": "dielectric response", "method": {"name": "r²SCAN perturbation theory, at 0 K", "program": "dft", "known_error": "In our tests against measurements, in r²SCAN, electronic permittivities of main-group and closed-shell compounds were typically 4% too high (65 crystals), and static ones under 20 were 4% off (85, mostly measured at room temperature)."}, "notes": ["The indices and the reflectance, at normal incidence, hold well below the gap and above the vibrations, and the polarisability is by Clausius and Mossotti's relation. A single permittivity is a mean over directions, and the single index and the reflectance follow from the mean electronic permittivity. The principal indices are listed lowest first, and the birefringence is their spread.", "Tensors have x along a and y in the plane of a and b, and a Born tensor is that of the atom at its site's listed position, with a row for each direction of the field.", "The listed frequencies are harmonic, at Γ and transverse, with each degenerate set given once. Stability away from Γ wasn't calculated.", "The static permittivity is for a cell that keeps its shape, so it leaves out any part from a piezoelectric strain.", "The remaining notes are on the crystal's structure and ground state.", "The gap in r²SCAN is typically 20 to 30% too narrow, by our tests."], "caution": "Some of these results are doubtful; see the notes after them.", "values": {"static_permittivity": 9.87, "electronic_permittivity": 7.77, "ionic_permittivity": 2.1, "refractive_index": 2.79, "principal_refractive_indices": [2.788, 2.788, 2.788], "birefringence": 0.001, "reflectance_below_the_gap": 0.223, "electronic_polarisability_Å3_per_formula_unit": 14.3, "static_permittivity_tensor": [[9.87, 0, 0], [0, 9.87, 0], [0, 0, 9.86]], "electronic_permittivity_tensor": [[7.78, 0, 0], [0, 7.78, 0], [0, 0, 7.77]], "born_charges_e": [{"site": "Al", "mean": 2.21, "tensor": [[2.21, 0, 0], [0, 2.21, 0], [0, 0.01, 2.21]]}, {"site": "As", "mean": -2.06, "tensor": [[-2.07, 0.01, 0], [-0.01, -2.07, 0], [0, 0, -2.03]]}, {"site": "P", "mean": -2.36, "tensor": [[-2.35, -0.02, 0], [0.02, -2.35, 0], [0, 0, -2.38]]}], "infrared_active_frequencies_cm-1": [121, 167, 174, 256, 340, 351, 393, 425, 426], "permittivity_that_each_adds": [0.0, 0.0, 0.0, 0.04, 0.18, 0.21, 0.38, 0.8, 0.48], "other_optical_frequencies_cm-1": [160, 288, 350, 350, 392, 406], "highest_polar_longitudinal_frequency_cm-1": 468}, "structure": {"cell": {"a": 5.578, "c": 11.148}, "sites": [["Al", "8d", 0.2611, 0.25, 0.125], ["As", "4a", 0, 0, 0], ["P", "4b", 0, 0, 0.5]], "relaxed_in": "r²SCAN", "starting_structure": "a calculated one from the Alexandria database"}, "ground_state": {"method": "r²SCAN", "program": "dft", "energy_above_hull_meV_per_atom": 3, "magnetic_order": "none"}, "notes_on_the_results": {"notes": ["The k-mesh may be coarse for the vibrations. It wasn't refined further, since a small error in their forces would change the static permittivity by under 4%.", "Of the 2.10 that the ions add to the mean permittivity, 0.80 comes from the vibration at 425 cm⁻¹ (kinetic energy 52% P and 48% Al), 0.48 from that at 426 cm⁻¹ (52% Al and 48% P) and 0.38 from that at 393 cm⁻¹ (48% Al and 47% P). The lowest vibration that adds 0.1 or more is at 340 cm⁻¹ (69% Al and 29% As), and adds 0.18. The polar vibrations' mean frequency, weighted by what each adds and taken over inverse squares, is 400 cm⁻¹.", "The lowest optical vibration's kinetic energy is 62% As and 31% Al, and the highest one's 52% Al and 48% P."]}, "run_times": {"this_property": ["r²SCAN DFPT Γ-point phonons, permittivity and Born charges with their ground state (8 atoms, 5×5×5 k-mesh, 7×7×7 k-mesh for the density and further k-points of its own for the field's response): 31 s on 16 vCPUs (AMD EPYC)."]}}